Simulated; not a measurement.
{"formula": "AlH3", "space_group": "Pnnm", "property": "lattice thermal conductivity", "of": {"temperature_K": 300}, "method": {"name": "the phonons' Boltzmann equation with three-phonon, four-phonon and isotope scattering, and wave-like tunnelling between branches, on forces from r²SCAN", "program": "The DFT code, phono3py 4.13 and FourPhonon 1.3, with our own scripts for the force constants", "known_error": "In our test of r²SCAN near 300 K on 44 crystals that are bonded in three dimensions, it lay typically 13% above single crystals' measured values and 50% above polycrystals', and one in ten was off by a factor of 2. None of those was a metal or a magnet, or held hydrogen."}, "notes": ["The conductivity is a mean over directions, for the perfect lattice as it is at 0 K, whether or not that survives to this temperature.", "The force constants were fitted to the forces in 58 randomly displaced supercells, with Born charges found by perturbation theory with r²SCAN.", "The strongest bonds set the cubic forces' share, which says little of a loosely held atom.", "The carriers' medians are weighted by the heat that each mode carries, and that of the free path needn't be the product of the other two. These medians follow whichever modes still carry the heat, so more scattering can raise them.", "The carriers' speed along a direction is only its part that way, and the figures that name no direction are of the mean.", "Branches are counted from the lowest at each wavevector.", "The phonons' mesh has 245 wavevectors, and a listed mode's share of the heat is that of all its equivalent wavevectors together. The modes nearest Γ also stand for the longer waves that the mesh misses, so their shares, and those of the lowest frequencies, depend on the mesh. The four-phonon rates are sampled at random, so the lifetime and share of a mode that is scattered mostly that way can be far off.", "Tunnelling between branches is in the conductivity, and is left out of the shares of the heat and of the medians.", "Hydrogen's zero-point motion is large, and its effect on the force constants is left out. In our test, r²SCAN gave LiH 1.5 times its measured conductivity, and NaH 3 times a pressed pellet's.", "An element's sites are numbered in the order in which the structure lists them.", "Wavevectors q are in the reciprocal axes of the conventional cell.", "The remaining notes are on the crystal's structure and ground state.", "A real form can lie above another if it is made at high pressure or temperature. DFT can also misrank two forms, as r²SCAN puts rutile above anatase, and hcp Co above bcc.", "The gap in r²SCAN is typically 20 to 30% too narrow, by our tests."], "structure": {"cell": {"a": 5.383, "b": 7.342, "c": 5.753}, "sites": [["Al", "2a", 0, 0, 0], ["Al", "4g", 0.2882, 0.4138, 0], ["H", "2c", 0, 0.5, 0], ["H", "4g", 0.1768, 0.1982, 0], ["H", "4g", 0.4009, 0.6377, 0], ["H", "8h", 0.2017, 0.9148, 0.2017]], "relaxed_in": "r²SCAN", "starting_structure": "a measured one from the Crystallography Open Database"}, "values": {"conductivity_W_per_m_K": 15, "conductivity_by_axis_W_per_m_K": {"a": 8.4, "b": 12, "c": 24}, "isotopically_pure_conductivity_W_per_m_K": 15, "conductivity_in_100_nm_grains_W_per_m_K": 8.6, "conductivity_by_axis_within_one_100_nm_grain_W_per_m_K": {"a": 4.8, "b": 7.3, "c": 14}, "frequency_below_which_heat_is_carried_in_100_nm_grains_cm-1": {"50%": 125, "90%": 253}, "percent_of_heat_by_the_lowest_three_branches_in_100_nm_grains": 52, "lattice_thermal_diffusivity_mm2_per_s": 8.5, "isochoric_heat_capacity_MJ_per_m3_K": 1.74, "heat_carriers": {"median_free_path_nm": 71, "median_speed_km_per_s": 4.5, "median_lifetime_ps": 13, "percent_of_heat_capacity_that_carries_half_the_heat": 1.2}, "heat_carriers_along_the_best_direction": {"median_speed_km_per_s": 4.7, "median_lifetime_ps": 13, "percent_of_heat_capacity_that_carries_half_the_heat": 0.81}, "heat_carriers_along_the_worst_direction": {"median_speed_km_per_s": 3.7, "median_lifetime_ps": 14, "percent_of_heat_capacity_that_carries_half_the_heat": 0.31}, "frequency_below_which_heat_is_carried_cm-1": {"50%": 97, "90%": 216}, "percent_of_heat_by_frequency_cm-1": {"0 to 50": 15, "50 to 100": 40, "100 to 150": 20, "150 to 200": 13, "200 to 250": 6, "250 to 300": 2, "over 300": 4}, "percent_of_heat_by_branch": {"1": 24, "2": 23, "3": 22, "4": 6, "5": 7, "6": 5, "7 to 72": 14}, "modes_that_carry_the_most_heat": [{"branch": 3, "at": "q = (0, 0, 1/7)", "equivalent_wavevectors": 2, "frequency_cm-1": 80, "speed_km_per_s": 9.4, "lifetime_ps": 44, "percent_of_heat": 6.8}, {"branch": 2, "at": "q = (0, 0, 1/7)", "equivalent_wavevectors": 2, "frequency_cm-1": 40, "speed_km_per_s": 4.9, "lifetime_ps": 80, "percent_of_heat": 3.4}, {"branch": 3, "at": "q = (1/7, 0, 1/7)", "equivalent_wavevectors": 4, "frequency_cm-1": 98, "speed_km_per_s": 7.8, "lifetime_ps": 16, "percent_of_heat": 3.1}, {"branch": 1, "at": "q = (0, 1/5, 0)", "equivalent_wavevectors": 2, "frequency_cm-1": 38, "speed_km_per_s": 4.2, "lifetime_ps": 86, "percent_of_heat": 3.1}, {"branch": 1, "at": "q = (1/7, 0, 0)", "equivalent_wavevectors": 2, "frequency_cm-1": 41, "speed_km_per_s": 4.5, "lifetime_ps": 76, "percent_of_heat": 3.0}, {"branch": 3, "at": "q = (0, 1/5, 1/7)", "equivalent_wavevectors": 4, "frequency_cm-1": 94, "speed_km_per_s": 7.7, "lifetime_ps": 15, "percent_of_heat": 2.8}, {"branch": 2, "at": "q = (1/7, 1/5, 1/7)", "equivalent_wavevectors": 8, "frequency_cm-1": 87, "speed_km_per_s": 5.6, "lifetime_ps": 16, "percent_of_heat": 2.8}, {"branch": 1, "at": "q = (0, 1/5, 1/7)", "equivalent_wavevectors": 4, "frequency_cm-1": 60, "speed_km_per_s": 4.5, "lifetime_ps": 35, "percent_of_heat": 2.3}], "heat_capacity_weighted_anharmonic_linewidth_percent_of_frequency": 2.8, "cubic_forces_at_classical_thermal_displacements_percent_of_harmonic": 18, "four_phonon_percent_of_heat_carrying_phonons_scattering": 17, "tunnelling_percent_of_conductivity": 4}, "ground_state": {"method": "r²SCAN", "program": "dft", "energy_above_hull_meV_per_atom": 15, "magnetic_order": "none"}, "notes_on_the_results": {"notes": ["The conductivity would be 23% higher without four-phonon scattering, and unchanged in the relaxation-time approximation.", "Our own correction for the longest sound waves, which phono3py's mesh samples poorly, gives 17% of the conductivity.", "The grains' walls are taken to scatter every phonon. The conductivity in grains includes 0.56 W/(m K) of tunnelling, which was calculated again with the walls' scattering added to the modes' widths. The values by axis within one grain include tunnelling.", "Tunnelling isn't calculated again for the mean values without four-phonon scattering and with one isotope of each element, but is held at 0.56 W/(m K).", "By the fitted force constants, the lowest optical mode at Γ is 124 cm⁻¹, moving the atoms mostly along c, with 93% of its kinetic energy on Al (65% on Al2 and 28% on Al1); and the lowest mode of the waves that double the cell, at q = (1/2, 0, 0), is 87 cm⁻¹, moving the atoms mostly along c, with 83% of its kinetic energy on Al (54% on Al2 and 29% on Al1) and 17% on H. A mode can be low because its atoms are heavy, so these shares needn't show which atom is held most loosely.", "A separate calculation of its harmonic spectrum, by frozen waves, found no imaginary mode at its own wavevectors.", "The remaining notes are on the crystal's structure and ground state.", "The crystal lies 15 meV per atom above another structure of this formula, one from the Materials Project in space group R-3c."]}, "run_times": {"this_property": ["Drawing of randomly displaced supercells: 2 s on 4 vCPUs (AMD EPYC).", "r²SCAN single point, 62 runs: from 4 s (72 atoms, 12 k-points) to 17 s (96 atoms, 12 k-points) on 16 vCPUs, summing to 10 min.", "r²SCAN DFPT permittivity and Born charges with their ground state (24 atoms, 54 k-points, further k-points of its own for the field's response): 9 s on 16 vCPUs (AMD EPYC).", "phono3py and FourPhonon, phonon Boltzmann transport with three-phonon scattering and randomly sampled four-phonon processes, after a fit of force constants to given forces (24 atoms, 245 three-phonon q-points): 5.8 min on 16 vCPUs (AMD EPYC).", "Together these used 4.2 vCPU-hours."]}}